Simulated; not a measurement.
{"what": "One He atom of 25 eV hits bare W(100), along the normal, as an ion from a plasma would", "aimed_at": "point 2 of an evenly scattered sequence", "series": "Other records change one of the energy, the projectile, the angle, the aim and the surface.", "method": "Born–Oppenheimer dynamics on r²SCAN forces from plane-wave PAW DFT in VASP, at a cutoff of 400 eV, with the PAW files W_sv_GW and He_GW, one k-point off Γ, Gaussian smearing of 0.2 eV and no dipole correction. Our script moved the atoms by velocity Verlet, with a varying time step. The slab was relaxed in r²SCAN, to forces of 0.04 eV/Å, and starts at rest, with no thermal or zero-point motion. The He arrives as a neutral atom with 25 eV far from the surface, and stands for an ion that has been neutralised on its way in. The atoms at the slab's back are on weak springs, with friction and a mass of at least 16 daltons, so that they take up the shock as a deep solid would. Atoms over 3.6 Å to the side of the first contact have a weaker friction, which takes up what would have spread sideways, unless the projectile has touched them or they're off their sites. Spin-polarised states are tried as atoms come loose, but only for H and for those with two or more unpaired electrons when free, and not always for fast ones, which can be taken out from 1 Å beyond a bond's length. If a trial's state is lower, and the atom or group that gains the moment is loose, that gets the difference back as motion, having been pulled back by too high a state. Otherwise the difference is lost. Whatever comes clear of the slab is taken out of the cell, and its energy is corrected for the rest of its way by calculating it and the slab apart. The run ends 60 fs after the last atom had 1 eV or was on its way out, or at a limit of time or steps. It goes on for up to 510 fs after the hardest collision while a halogen, or a projectile heavier than He, is driven in and most of the energy is potential, since it may then rebound. If a bond has changed, an atom other than H is over 2 Å from its place, or the slab has gained or lost an atom, it's then relaxed with its back held, which is a sudden quench.", "surface": "The slab was cut from the bulk crystal, with 7 atomic layers. The lowest 2 are held at the bulk's places. The cell is narrower than the usual one, in which the electrons converged too slowly. That should matter little, since He of this energy hardly moves W. For this impact it was thickened by 1.6 Å of its crystal. The cell is W₆₄, over 80 Å², and 11.1 Å thick. Here only 8 atoms count as its back, and the rest are free. In r²SCAN its top layer relaxed into the c(2×2) zigzag, with its atoms 0.28 Å to either side of their ideal places.", "known_errors": "This is one trajectory, and no yield or mean. The first collision changes smoothly with the aim and the energy, but what leaves and what damage stays can change wholly with a shift of a few tenths of an Å, as a real surface's vibrations would bring. The surface is undamaged, where one under a plasma is soon disordered. The electrons stay in their ground state, so an ion's neutralisation energy and any heating of the electrons are left out. Along the part of its path that lies no more than 1 Å outside the slab, Lindhard and Scharff's formula puts the projectile's loss to them at 1.1 eV (5% of its energy), which is only a rough guide for so slow an atom. The usual cells' sizes and frictions were tested with the learned potential NEP89 and a ZBL repulsion, on 780 impacts of Ar at 25 to 75 eV on 13 surfaces, against cells of about 800 to 1,500 atoms, which for the amorphous ones were wider but no deeper. The projectile's fate was the same in 97%, and the energy that it kept differed by a mean 0.4% of the impact's. Where either cell lost an atom off its top, both lost as many in about 70%. The counts of broken bonds differed by 28% of their mean. In r²SCAN this method passed our check against measured scattering and trapping of noble gases on Pt and W, which doesn't test damage or sputtering. For Xe of 4 to 14 eV on Pt(111), the 89 of 96 trajectories that left at the measured angles lost a mean 47% of their energy, against 53% measured at 800 K (Rettner, Barker and Bethune, Phys. Rev. Lett. 67, 2183 (1991), read off a later replot). Their mean error was 11% of the loss, and 34% of its larger changes, of which 94% had the right sign. That met the mark that we had set beforehand. Of He atoms of 8, 15 and 25 eV on W(100), in a narrower cell of 64 atoms with the c(2×2) reconstruction, 0 of 32, 4 of 32, 9 of 32 weren't reflected, which a thin slab and a short run overstate, against 1%, 6%, 20% measured (van Gorkum and Kornelsen, Radiat. Eff. 52, 25 (1980)). That met the mark that we had set beforehand.", "depths": "Depths count down from the host's top, which is the highest atom of its own elements in the slab at rest, outside any loose molecule, and are negative above that. Bonds are judged by distance.", "first_atoms_near_the_line_of_flight_in_r²SCAN": [{"atom": "W", "depth_Å": 1.5, "off_the_line_by_Å": 0.35, "bonded_to": "13 W", "its_shortest_bond_Å": 2.49, "Bader_charge_e": 0.07}, {"atom": "W", "depth_Å": 3.1, "off_the_line_by_Å": 1.87, "bonded_to": "14 W", "its_shortest_bond_Å": 2.72, "Bader_charge_e": 0.02}, {"atom": "W", "depth_Å": 4.66, "off_the_line_by_Å": 0.38, "bonded_to": "14 W", "its_shortest_bond_Å": 2.72, "Bader_charge_e": 0.03}, {"atom": "W", "depth_Å": 6.27, "off_the_line_by_Å": 1.86, "bonded_to": "14 W", "its_shortest_bond_Å": 2.71, "Bader_charge_e": 0.01}], "outcome_in_r²SCAN": "The He is reflected, and keeps 22.43 eV (89.7% of its energy). Nothing else leaves within 94 fs. No bond is left broken or new.", "the_trajectory_in_r²SCAN": {"fs": 94, "steps": 91, "the_projectile's_greatest_depth_Å": 0.59, "its_closest_approaches_Å": {"W": 1.03}, "what_came_clear": [{"what": "He", "through": "the top", "clear_after_fs": 30, "kinetic_energy_far_away_eV": 22.43, "degrees_from_the_normal": 36, "turned_by_degrees": 144, "cost_of_the_rest_of_its_way_when_taken_out_eV": -0.01}], "greatest_kinetic_energy_of_one_of_the_slab's_atoms_eV": {"W": {"in_the_trajectory": 1.51, "from_a_head-on_collision_of_two_free_atoms": 2.09}}, "where_the_energy_is_at_the_end_eV": {"the_motion_of_all_that_left": 22.43, "the_motion_of_all_that_stayed": 0.98, "potential_energy": 1.49, "taken_up_by_friction": 0.18, "lost_by_the_total's_error": -0.08}, "some_steps": {"columns": ["fs", "the projectile's depth, Å", "its kinetic energy, eV", "its nearest atom, Å", "the slab's kinetic energy, eV", "the potential energy, eV"], "rows": [[0.4, -2.77, 24.89, "W 3.50", 0.0, 0.11], [2.3, -2.12, 24.63, "W 3.01", 0.0, 0.36], [4.1, -1.47, 24.01, "W 2.59", 0.0, 0.98], [6.1, -0.82, 22.77, "W 2.28", 0.0, 2.22], [8.1, -0.18, 21.07, "W 1.71", 0.0, 3.93], [10.2, 0.46, 9.83, "W 1.12", 0.08, 15.04], [11.1, 0.58, 3.19, "W 1.03", 0.38, 21.66], [13.3, 0.39, 17.1, "W 1.44", 1.41, 6.5], [18.5, -0.61, 18.63, "W 1.46", 2.46, 4.0], [22.6, -1.65, 21.89, "W 2.48", 2.45, 0.79], [26.5, -2.7, 22.32, "W 3.03", 2.3, 0.49], [30.5, -3.75, 22.42, "W 3.96", 2.08, 0.59], [76.4, null, null, null, 0.73, 1.81]]}}, "the_hardest_collision": {"about": "The step with the greatest force on the projectile, before anything had left. Its potential energy counts from the slab at rest and the projectile far away, and is a single point in each method on r²SCAN's structures. ", "fs": 11.1, "depth_Å": 0.58, "nearest_atom": "W", "distance_Å": 1.03, "r²SCAN_force_eV_per_Å": 89.9, "the_projectile's_kinetic_energy_eV": 3.19, "potential_energy_eV": {"r²SCAN": 21.66, "r²SCAN+rVV10": 21.61, "PBEsol": 21.1, "RPBE": 22.08}, "the_methods'_spread": "0.98 eV, which is 4% of the impact's energy"}, "starting_structure": {"about": "36 atoms at and beneath the first contact, relaxed in r²SCAN. All places are in Cartesian Å, with x and y from the aim, and z from the host's top. The line of flight crosses x = y = 0 at z = 2.00.", "cell": [[0.0, 8.942, 0.0], [-8.942, -4.471, 0.0], [0.0, 0.0, 25.1]], "atoms": ["W 0.02 2.13 0.00", "W -2.19 -0.66 0.00", "W 0.02 -2.34 0.00", "W 2.28 -0.66 0.00", "W -2.19 3.81 0.00", "W 2.28 3.81 0.00", "W -4.45 2.13 0.00", "W 4.49 2.13 0.00", "W 0.03 -0.34 -1.50", "W -2.20 1.81 -1.50", "W 2.27 1.82 -1.50", "W -2.20 -2.66 -1.50", "W 2.27 -2.66 -1.50", "W 0.03 4.13 -1.50", "W -4.44 -0.34 -1.50", "W 4.50 -0.34 -1.50", "W 0.03 1.87 -3.10", "W -2.20 -0.40 -3.10", "W 2.27 -0.39 -3.10", "W 0.03 -2.60 -3.10", "W -2.20 4.07 -3.10", "W 2.27 4.08 -3.10", "W -4.44 1.87 -3.10", "W 4.50 1.87 -3.10", "W 0.04 -0.38 -4.66", "W -2.20 1.86 -4.66", "W 2.28 1.86 -4.66", "W -2.20 -2.61 -4.66", "W 2.28 -2.61 -4.66", "W 0.04 4.09 -4.66", "W -4.43 -0.38 -4.66", "W 4.51 -0.38 -4.66", "W 0.04 1.86 -6.27", "W -2.19 -0.38 -6.27", "W 2.28 -0.38 -6.27", "W 0.04 -2.61 -6.27"]}, "run_times": ["r²SCAN relaxation in VASP, 3 runs (64 atoms): 2,251 to 3,655 s each on 32 vCPUs (AMD EPYC).", "single points of a free atom or molecule in VASP, in several spin states (r²SCAN) (1 atoms): 33 s on 16 vCPUs (AMD EPYC).", "a leg of a r²SCAN trajectory in VASP (65 atoms): 4,407 s on 32 vCPUs (AMD EPYC).", "single points in VASP (r²SCAN, r²SCAN+rVV10, PBEsol, RPBE), 2 runs (64 to 65 atoms): 1,288 to 1,292 s each on 32 vCPUs (AMD EPYC, Intel Xeon).", "single points of a free atom or molecule in VASP, in several spin states (r²SCAN, r²SCAN+rVV10, PBEsol, RPBE) (1 atoms): 79 s on 16 vCPUs (AMD EPYC).", "r²SCAN single point in VASP, with Bader's charges by critic2 (64 atoms): 726 s on 32 vCPUs (Intel Xeon)."]}